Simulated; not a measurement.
{"formula": "YMgZr", "space_group": "Pmmn", "property": "optical response and colour of a metal", "method": {"name": "r²SCAN", "program": "dft", "known_error": "In our tests on 21 metals, its reflectance near 633 nm missed the measured one by 4 percentage points in the median, but by 19 to 28 in copper, TiN and AuAl₂, and in an earlier test by 38 in VN."}, "notes": ["The spectrum is that of independent particles, without local fields or spin–orbit coupling. The free electrons' damping isn't calculated, but taken as 0.1 eV. The transitions between bands are smeared by 0.1 eV, and their lifetimes, which would smooth peaks and dips, are left out.", "A reflectance is a flat surface's at normal incidence, and the colour is that of its mirror reflection in daylight. They and ε are means over polarisations. The film is free-standing and has that mean ε, and the sunlight is AM1.5G. The sphere is far smaller than the wavelength, and a value for a range is a mean over photon energy.", "The lowest plasmon is taken as the first energy at which ε₁ rises through zero with an ε₂ under 2, or under 5 if that zero is sharp. The strongest peak of energy loss can lie far higher. Over 8 eV ε₁ often grazes zero, so the plasmon can be many eV wide, and another zero could have counted. Its energy hasn't been tested against measurement."], "structure": {"origin_choice": 2, "cell": {"a": 3.492, "b": 4.338, "c": 10.466}, "sites": [["Y", "2a", 0.25, 0.25, 0.2457], ["Mg", "2a", 0.25, 0.25, 0.5752], ["Zr", "2a", 0.25, 0.25, 0.9347]], "relaxed_in": "r²SCAN", "starting_structure": "a calculated one from the Alexandria database"}, "values": {"unscreened_plasma_energy_of_free_electrons_eV": 2.95, "least_unscreened_plasma_energy_over_polarisations_eV": 2.19, "polarisation_of_plasmon_and_onset": "along a", "lowest_plasmon_eV": 12.86, "interband_onset_eV": null, "reflectance_percent": {"450 nm": 61, "550 nm": 65, "633 nm": 65, "650 nm": 65}, "permittivity_at_633_nm": {"ε1": -9.2, "ε2": 24}, "interband_ε2": {"0.5 eV": 50, "0.75 eV": 51, "1 eV": 51, "1.25 eV": 47, "1.5 eV": 35, "2 eV": 23, "3 eV": 12, "5 eV": 4.7}, "plasmonic_quality_−ε1/ε2_at_633_nm": 0.38, "colour_CIELAB": {"L*": 84, "a*": -1, "b*": 2, "C*": 2}, "sunlight_absorbed_by_an_opaque_piece_percent": 35, "daylight_through_a_10_nm_film_percent": 20, "width_of_hyperbolic_range_eV": 0.0, "absorption_of_a_small_sphere_in_water_um2_per_um3": {"400 to 700 nm": 15, "700 to 1350 nm": 3.7}, "mean_interband_ε2_from_800_to_2500_nm": 48}, "ground_state": {"method": "r²SCAN", "program": "dft", "energy_above_hull_meV_per_atom": 101, "magnetic_order": "none"}, "notes_on_the_results": {"notes": ["The free electrons' plasma energy is 2.95 eV (3.6 along a, 2.9 along b and 2.2 along c). The plasmon is given for light polarised along a, where the crystal conducts best. That polarisation's ε₁ first rises through zero at 0.44 eV, but with an ε₂ of 32 that is too damped to count as a plasmon. The lowest zero that is sharp, or has little loss, is the plasmon at 12.86 eV.", "Up to 8 eV, the mean ε₂ of the transitions between bands has a local peak of 54 at 0.6 eV. For light polarised along a, the ε₂ of the transitions between bands is already over 1 at 0.3 eV, the lowest energy that is looked at, so no onset is given. A clear window, in which it stays under 1 just above the plasmon, is looked for only where the plasmon lies under 5 eV.", "At 633 nm, depending on the polarisation, it reflects 64% along a, 62% along b and 67% along c, a contrast of 5 points.", "The absorption of a small sphere of it in water has no strong, clear peak between 0.5 and 5 eV, but rises to 111 μm² per μm³ by 5 eV. The sphere's plasmon needs ε₁ near −3.5 and a small ε₂.", "From 1.12 eV to 1.28 eV, ε₁ is negative for one polarisation and positive for another, and that is the widest of several such stretches. But to count as hyperbolic it has to be larger in size than ε₂ in both, and no such range is 0.05 eV wide. Within that stretch it comes nearest at 1.21 eV, where ε is −2.9 + 42i along a, 3.2 + 46i along b and −2.2 + 60i along c."]}, "run_times": {"this_property": ["r²SCAN single point with independent-particle optics (6 atoms, 378 k-points, 189-point k-mesh for the optics, 98 bands, k·p interpolation between the k-points): 51 s on 4 vCPUs (AMD EPYC)."]}}